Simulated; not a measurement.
{"formula": "Y2Co17C", "space_group": "C2/m", "property": "electric field gradients and quadrupole couplings", "method": {"name": "r²SCAN", "program": "dft", "known_error": "In our tests on 74 crystals, none a known magnet or with a U, 83 quadrupole couplings lay typically 10% from the measured ones, but small ones can be far off, and in four salts with nearly degenerate d orbitals Fe's Mössbauer splittings were mostly 1.6 to 3 times too large."}, "notes": ["The gradients are for atoms at rest. Vzz is the tensor's principal value of largest size. A coupling is the size of eQVzz/h, for the isotope's tabulated quadrupole moment Q (Stone, IAEA, INDC(NDS)-0833, 2021). A site's number counts its element's sites in the structure's order.", "The gradients are those of the magnetic state, whose order, uneven filling of the orbitals or slight distortion can give a site a gradient or an asymmetry that the structure's symmetry forbids. Where it makes a site's atoms differ, the largest is given. An NQR line leaves out the hyperfine field of that order, which would split it.", "The remaining notes are on the crystal's structure and ground state.", "r²SCAN puts the magnetic metals Cr, Fe and Co too low in energy beside many of their compounds, so one that has been made can seem unstable, most of all where that element is among its competing phases.", "r²SCAN can give a metal moments that are too large, or that the real one lacks, and can choose the wrong order."], "caution": "Some of these results are doubtful; see the notes after them.", "structure": {"cell": {"a": 9.454, "b": 8.436, "c": 6.216, "beta": 99.2}, "sites": [["Y", "4i", 0.3415, 0, 0.1476], ["Co", "2a", 0, 0, 0], ["Co", "4f", 0.25, 0.25, 0.5], ["Co", "4h", 0, 0.279, 0.5], ["Co", "4i", 0.0938, 0, 0.4041], ["Co", "4i", 0.344, 0, 0.65], ["Co", "8j", 0.0981, 0.2435, 0.1531], ["Co", "8j", 0.1438, 0.1429, 0.7897], ["C", "2d", 0, 0.5, 0.5]], "relaxed_in": "r²SCAN", "starting_structure": "a calculated one from the Materials Project"}, "values": {"sites": {"Y": {"Vzz_1e21_V_per_m2": -7.32, "asymmetry": 0.68}, "Co1": {"Vzz_1e21_V_per_m2": 7.37, "asymmetry": 0.88, "Vzz_axis": "at 70° to its shortest bond (to Co)", "isotope": "59Co", "quadrupole_coupling_size_MHz": 74.9, "highest_NQR_line_MHz": 14.7}, "Co2": {"Vzz_1e21_V_per_m2": 6.51, "asymmetry": 0.61, "Vzz_axis": "at 74° to its shortest bond (to Co)", "isotope": "59Co", "quadrupole_coupling_size_MHz": 66.1, "highest_NQR_line_MHz": 13.6}, "Co3": {"Vzz_1e21_V_per_m2": -0.79, "asymmetry": 0.55, "Vzz_axis": "at 90° to its shortest bond (to C)", "isotope": "59Co", "quadrupole_coupling_size_MHz": 8.02, "highest_NQR_line_MHz": 1.67}, "Co4": {"Vzz_1e21_V_per_m2": 5.06, "asymmetry": 0.22, "Vzz_axis": "towards a neighbouring Co", "isotope": "59Co", "quadrupole_coupling_size_MHz": 51.4, "highest_NQR_line_MHz": 11.0}, "Co5": {"Vzz_1e21_V_per_m2": 1.95, "asymmetry": 0.75, "Vzz_axis": "at 87° to its shortest bond (to C)", "isotope": "59Co", "quadrupole_coupling_size_MHz": 19.8, "highest_NQR_line_MHz": 3.98}, "Co6": {"Vzz_1e21_V_per_m2": -5.14, "asymmetry": 0.92, "Vzz_axis": "at 26° to its shortest bond (to Co)", "isotope": "59Co", "quadrupole_coupling_size_MHz": 52.2, "highest_NQR_line_MHz": 10.2}, "Co7": {"Vzz_1e21_V_per_m2": -2.52, "asymmetry": 0.69, "Vzz_axis": "at 22° to its shortest bond (to Co)", "isotope": "59Co", "quadrupole_coupling_size_MHz": 25.6, "highest_NQR_line_MHz": 5.2}, "C": {"Vzz_1e21_V_per_m2": 0.22, "asymmetry": 0.85}}}, "ground_state": {"method": "r²SCAN", "program": "dft", "energy_above_hull_meV_per_atom": 54, "magnetic_order": "ferromagnetic"}, "notes_on_the_results": {"notes": ["By Löwdin's projections, Co1's d orbitals hold 7.77 electrons, and dxy + dx²−y² − (dxz + dyz)/2 − dz² is +0.13, with z along the axis of Vzz; Co2's d orbitals hold 7.73 electrons, and dxy + dx²−y² − (dxz + dyz)/2 − dz² is +0.07, with z along the axis of Vzz; Co6's d orbitals hold 7.74 electrons, and dxy + dx²−y² − (dxz + dyz)/2 − dz² is −0.02, with z along the axis of Vzz. These counts move charge from anions to cations, so they compare only between sites with like neighbours, and to about 0.03 electron. A positive imbalance makes Vzz more positive, but uneven p orbitals, which aren't counted, often outweigh it.", "At Y and C, a coarser mesh of k-points may change the gradient by up to a quarter, or by 0.04 × 10²¹ V/m² where it is small.", "Where the asymmetry is near 1, Vzz's sign and axis say little."]}, "run_times": {"this_property": ["r²SCAN single point with electric field gradients, 2 runs (20 atoms, spin-polarised): 3.9 min (384 k-points) and 5.4 min (800 k-points) on 16 vCPUs (Intel Xeon).", "r²SCAN single point (20 atoms, 384 k-points, spin-polarised): 3.3 min on 16 vCPUs (Intel Xeon).", "Together these used 3.4 vCPU-hours."]}}